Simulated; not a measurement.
{"formula": "Mg5IrPd4", "space_group": "P4/mmm", "property": "relaxed structure and formation energy", "method": {"name": "r²SCAN", "program": "dft", "known_error": "On alloys and other crystals with few anions or none in our tests, it missed measured formation enthalpies by 0.05 eV per atom and volumes by 1.5% on average. Its competing phases and elements may have used any of our builds. Put on one zero, their energies agreed within 0.13 meV per atom in nine of ten, but about one magnetic run in fifty ended in another state."}, "notes": ["A learned potential took the relaxation's first steps, and DFT finished it. No distortion of lower symmetry was looked for, except any that an order of spins or orbitals brings, so the crystal may be unstable against one.", "The values with spin–orbit coupling rest on a further run, with no atom moved. All the others leave it out.", "The hull is built from a list of measured and predicted phases of these elements, in the same method. Most of those were relaxed by a learned potential and then loosely by DFT, which in a few left the potential's cell as it was.", "In our tests the cohesive energies of 22 transition metals missed by 0.4 eV per atom on average, and a compound carries its elements' errors in proportion.", "The states at the Fermi level are averaged over about 0.1 eV.", "A label such as Mg1 counts that element's sites, in the structure's order.", "The formation energy is relative to hcp Mg, fcc Ir and fcc Pd (ferromagnetic in r²SCAN, unlike the real metal; the moments lower that metal by about 10 meV per Pd atom).", "Our list of phases has no other structure of this formula, so none was compared."], "structure": {"cell": {"a": 3.172, "c": 15.359}, "sites": [["Mg", "1a", 0, 0, 0], ["Mg", "2g", 0, 0, 0.2018], ["Mg", "2g", 0, 0, 0.405], ["Ir", "1d", 0.5, 0.5, 0.5], ["Pd", "2h", 0.5, 0.5, 0.1005], ["Pd", "2h", 0.5, 0.5, 0.3008]], "relaxed_in": "r²SCAN", "before_relaxation": {"source": "a calculated one from the Alexandria database", "space_group": "P4/mmm", "cell": {"a": 3.209, "c": 15.431}, "sites": [["Mg", "1a", 0, 0, 0], ["Mg", "2g", 0, 0, 0.2012], ["Mg", "2g", 0, 0, 0.4049], ["Ir", "1d", 0.5, 0.5, 0.5], ["Pd", "2h", 0.5, 0.5, 0.1003], ["Pd", "2h", 0.5, 0.5, 0.3006]]}}, "values": {"formation_energy_eV_per_atom": -0.653, "energy_above_hull_meV_per_atom": 8, "cohesive_energy_eV_per_atom": 3.86, "band_gap_eV": 0.0, "states_at_fermi_level_per_eV_per_atom": 0.27, "unenhanced_sommerfeld_coefficient_mJ_per_K2_per_mol_of_atoms": 0.65, "density_g_per_cm3": 7.94, "volume_Å3_per_atom": 15.46, "magnetic_order": "none", "formation_energy_with_spin_orbit_eV_per_atom": -0.644, "band_gap_with_spin_orbit_eV": 0.0, "states_at_fermi_level_with_spin_orbit_per_eV_per_atom": 0.28, "dimensions_of_bonding": 3, "is_polar": false, "nearest_neighbours_Å": {"Mg–Ir": 2.68, "Mg–Pd": 2.71}, "neighbours": {"Mg1": "8 Pd at 2.72 Å and 6 Mg (2 at 3.10 and 4 at 3.17 Å)", "Mg2": "8 Pd (4 at 2.71 and 4 at 2.73 Å) and 6 Mg (1 at 3.10, 1 at 3.12 and 4 at 3.17 Å)", "Mg3": "4 Ir at 2.68 Å, 4 Pd at 2.76 Å and 6 Mg (1 at 2.92, 1 at 3.12 and 4 at 3.17 Å)", "Ir": "8 Mg at 2.68 Å and 2 Pd at 3.06 Å", "Pd1": "8 Mg (4 at 2.72 and 4 at 2.73 Å) and 6 Pd (1 at 3.08, 1 at 3.09 and 4 at 3.17 Å)", "Pd2": "8 Mg (4 at 2.71 and 4 at 2.76 Å), 1 Ir at 3.06 Å and 5 Pd (1 at 3.08 and 4 at 3.17 Å)"}, "shortest_distances_of_other_pairs_Å": {"Ir–Ir": 3.17}, "lowest_mixture_of_other_formulas": [{"formula": "Mg6IrPd5", "space_group": "Cmmm", "share_of_atoms": 0.6, "formation_energy_eV_per_atom": -0.671, "structure_is_from": "Alexandria"}, {"formula": "Mg4IrPd3", "space_group": "P4/mmm", "share_of_atoms": 0.4, "formation_energy_eV_per_atom": -0.645, "structure_is_by_analogy": true}], "energy_above_that_mixture_meV_per_atom": 8}, "notes_on_the_results": {"notes": ["The relaxed crystal is itself among the listed phases, one from Alexandria.", "No lower state came from starting with parallel spins."]}, "run_times": {"relaxation_and_ground_state": ["The learned potential PET-MAD, first guess at the structure, which DFT may not use (10 atoms): 12 s on 4 vCPUs (AMD EPYC).", "r²SCAN single point, 5 runs (10 atoms): from 10 s (50 k-points, spin-polarised) to 17 s (576 k-points) on 4 vCPUs (AMD EPYC), summing to 68 s.", "r²SCAN relaxation, 2 runs (10 atoms, 5 steps): 10 s (288 k-points) and 14 s (576 k-points) on 16 vCPUs (AMD EPYC).", "r²SCAN single point with band energies (10 atoms, 288 k-points, bands at 162 k-points): 9 s on 16 vCPUs (AMD EPYC).", "r²SCAN single point with density of states (10 atoms, 162 k-points, 1,296-point k-mesh for the density of states): 19 s on 4 vCPUs (AMD EPYC).", "r²SCAN+SOC single point with density of states (10 atoms, 162 k-points, 1,296-point k-mesh for the density of states): 24 s on 16 vCPUs (AMD EPYC).", "Together these used 22 vCPU-minutes."]}}